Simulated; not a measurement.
{"material": "amorphous HfAl₂O₅", "defect": "Sb in place of Hf", "method": "These results are calculated by density functional theory, in the hybrid HSE06 unless a key names another functional. The film is modelled by 6 periodic cells, with no surface, which were chosen from 8 for a low energy and a wide gap. First the learned potential PET-MAD-S 1.6 quenched them from the melt at about 70 K/ps, with springs to keep hot anions from pairing. r²SCAN then aged each by keeping whichever of over 100 local disturbances lowered it, and r²SCAN+rVV10 relaxed it to zero stress. Plain r²SCAN then relaxed its atoms once more. Each site is a random Hf atom of a cell. The film only relaxes about the defect, and isn't melted or annealed with it, so an impurity that was there during growth may be bonded otherwise. Our plane-wave PAW DFT code relaxed each charge at fixed volume and spin, first in r²SCAN (500 eV) from distorted starts and from the neighbouring charges' structures, and then in HSE06 (450 eV) from the best of those, at the k-point (¼, ¼, ¼), with Γ too for the band edges. Spin–orbit coupling and zero-point motion are left out. Charged cells have Kumagai and Oba's correction, and vertical levels that of Gake et al., both in our own code, with the film's dielectric constants from perturbation theory in r²SCAN, at Γ in one to three of its cells.", "known_error": "In our tests, mostly on vacancies, H and main-group guests in oxides and nitrides, a site's thermodynamic level in HSE06 moved by 0.05 eV in VASP at the same structures (root mean square), by 0.2 in a cell four times as large, and by 0.2 with 60% more starts, which moved a mean of six sites by 0.1. Most hardly moved, and a few by 1 eV or more. Those starts moved HSE06's vertical levels by 0.4 eV, and formation energies in both HSE06 and r²SCAN by 0.2, apart from two sites in Si₃N₄. Where we compared them, HSE06's gaps of such cells lay from about 1.5 eV under measured ones (SiO₂ and AlN) to about 1 over (Nb₂O₅), so whether a level near an edge is in a real film's gap isn't settled.", "check_against_measurements": "In HSE06, eleven vertical levels in amorphous oxides were 0.9 eV from measured absorption, photoemission and detrapping energies (root mean square), which misses our bar of 0.6, though an absorption also has the attraction that these leave out. The error in a change was 1.2 eV, against 2.1 for predicting none. HSE06's thermodynamic levels in two silicate glasses failed against redox potentials in melts: under 80% of pairs were in order, and changes were worse than predicting none. A melt compensates each charge and these cells don't, and the errors follow the defect's charge, by about 1 eV for each unit.", "definitions": "A level is the Fermi level at which two relaxed charges are equal in energy, whatever barrier lies between them. A vertical level keeps the atoms of its first charge, and has no attraction between electron and hole. Each method's edges are its own highest filled and lowest empty levels of the same cell with nothing added. They can be tail states, and they and the film's own traps can lie on the miscoordinated atoms that a fast quench leaves. U is the level at which a charge gains an electron less that at which it loses one. It is given only at sites where every carrier is on or beside the defect, and the spin on the Sb changes in both steps with no bond between anions made or broken, so its mean needn't be the difference of the mean levels. A carrier counts as spread if under about half of it lies in a sphere of 15 atoms' volume. So small a cell can't hold a shallow, hydrogen-like state. A state with no unpaired electron is spin-restricted. Each method has its own state of each charge, which is the lowest that it found, except that one with a spread carrier has to be 0.7 eV lower to count, and one with a carrier trapped elsewhere 0.5 eV. Charges that weren't tried can be lower, as the film itself can trap further carriers. A bond is any contact within 0.45 Å of the covalent radii's sum that no third atom bridges at over 80°. Formation energies have the Fermi level at the method's own valence edge, and exchange atoms with rhombohedral Sb and hcp Hf. They leave out what the glass itself gained, where undoing the defect shows a gain. If the Sb held all the change, its formal valence would be the charge plus 4.", "charges_tried": ["+1", "0", "−1"], "sites": 6, "levels": [{"charges": "+1/0", "above_valence_edge_in_hse06_ev": {"mean": 3.18, "standard_deviation": 0.45, "sites": 6}, "below_conduction_edge_in_hse06_ev": {"mean": 2.55, "standard_deviation": 0.42, "sites": 6}, "above_valence_edge_by_site_in_hse06_ev": [3.78, 2.93, 2.73, 3.54, 3.36, 2.72], "above_valence_edge_in_r2scan_ev": {"mean": 2.3, "standard_deviation": 0.45, "sites": 6}}, {"charges": "0/−1", "above_valence_edge_in_hse06_ev": {"mean": 2.54, "standard_deviation": 0.38, "sites": 6}, "below_conduction_edge_in_hse06_ev": {"mean": 3.19, "standard_deviation": 0.37, "sites": 6}, "above_valence_edge_by_site_in_hse06_ev": [3.03, 2.28, 2.26, 2.9, 2.66, 2.12], "above_valence_edge_in_r2scan_ev": {"mean": 1.77, "standard_deviation": 0.35, "sites": 6}}, {"charges": "+1/−1", "above_valence_edge_in_hse06_ev": {"mean": 2.86, "standard_deviation": 0.41, "sites": 6}, "below_conduction_edge_in_hse06_ev": {"mean": 2.87, "standard_deviation": 0.39, "sites": 6}, "above_valence_edge_by_site_in_hse06_ev": [3.41, 2.6, 2.5, 3.22, 3.01, 2.42], "above_valence_edge_in_r2scan_ev": {"mean": 2.03, "standard_deviation": 0.4, "sites": 6}}], "vertical_levels": [{"from_charge": "+1", "to_charge": "0", "above_valence_edge_in_hse06_ev": {"mean": 4.98, "standard_deviation": 0.26, "sites": 6}, "below_conduction_edge_in_hse06_ev": {"mean": 0.75, "standard_deviation": 0.23, "sites": 6}, "above_valence_edge_by_site_in_hse06_ev": [5.42, 4.79, 4.78, 5.0, 5.11, 4.76]}, {"from_charge": "0", "to_charge": "+1", "above_valence_edge_in_hse06_ev": {"mean": 1.44, "standard_deviation": 0.5, "sites": 6}, "below_conduction_edge_in_hse06_ev": {"mean": 4.3, "standard_deviation": 0.47, "sites": 6}, "above_valence_edge_by_site_in_hse06_ev": [2.02, 1.2, 1.07, 1.95, 1.57, 0.79]}, {"from_charge": "0", "to_charge": "−1", "above_valence_edge_in_hse06_ev": {"mean": 4.11, "standard_deviation": 0.38, "sites": 6}, "below_conduction_edge_in_hse06_ev": {"mean": 1.62, "standard_deviation": 0.31, "sites": 6}, "above_valence_edge_by_site_in_hse06_ev": [4.56, 4.2, 3.75, 4.32, 4.28, 3.57]}, {"from_charge": "−1", "to_charge": "0", "above_valence_edge_in_hse06_ev": {"mean": 1.08, "standard_deviation": 0.42, "sites": 6}, "below_conduction_edge_in_hse06_ev": {"mean": 4.65, "standard_deviation": 0.45, "sites": 6}, "above_valence_edge_by_site_in_hse06_ev": [1.53, 0.7, 0.59, 1.55, 1.26, 0.83]}], "u_by_charge_in_hse06_ev": {"0": {"mean": -0.63, "standard_deviation": 0.09, "sites": 6}}, "states_in_hse06": [{"charge": "+1", "sites_where_it_is_the_lowest_of_the_charges_tried_somewhere_in_the_gap": 6, "sites_by_unpaired_electrons": {"0": 6}, "bonds_of_the_added_Sb": {"O": {"mean_number": 6.0, "mean_length_angstrom": 2.0}}, "formation_energy_in_r2scan_ev": {"mean": 5.63, "standard_deviation": 0.28, "sites": 6}}, {"charge": "0", "sites_by_where_its_carriers_lie": {"on or beside the defect": 6}, "sites_where_it_is_the_lowest_of_the_charges_tried_somewhere_in_the_gap": 0, "sites_by_unpaired_electrons": {"1": 6}, "sites_by_element_with_most_spin": {"Sb": 6}, "spin_on_the_added_Sb_where_the_state_has_unpaired_electrons": {"mean": 0.34, "standard_deviation": 0.03, "sites": 6}, "bonds_of_the_added_Sb": {"O": {"mean_number": 5.7, "mean_length_angstrom": 2.11}}, "formation_energy_in_r2scan_ev": {"mean": 7.93, "standard_deviation": 0.38, "sites": 6}}, {"charge": "−1", "sites_by_where_its_carriers_lie": {"on or beside the defect": 6}, "sites_where_it_is_the_lowest_of_the_charges_tried_somewhere_in_the_gap": 6, "sites_by_unpaired_electrons": {"0": 6}, "bonds_of_the_added_Sb": {"O": {"mean_number": 4.8, "mean_length_angstrom": 2.17}}, "formation_energy_in_r2scan_ev": {"mean": 9.7, "standard_deviation": 0.7, "sites": 6}}], "film": {"cells": 6, "atoms_in_a_cell": {"Al": 28, "Hf": 14, "O": 70}, "atoms_of_all_its_cells_by_number_of_bonds_in_r2scan": {"Al": {"4": 67, "5": 84, "6": 17}, "Hf": {"5": 4, "6": 35, "7": 39, "8": 6}, "O": {"2": 12, "3": 315, "4": 93}}, "density_in_r2scan_rvv10_g_per_cm3": 5.79, "static_dielectric_constant_in_r2scan": 13.41, "electronic_dielectric_constant_in_r2scan": 3.41, "gap_in_hse06_ev": 5.73, "gap_in_r2scan_ev": 4.59, "cells_found_to_trap_one_hole_stably_with_nothing_added_in_hse06": "6 of 6", "level_of_that_hole_above_valence_edge_in_hse06_ev": {"mean": 0.83, "standard_deviation": 0.22, "sites": 6}, "cells_found_to_trap_one_electron_stably_with_nothing_added_in_hse06": "6 of 6", "level_of_that_electron_above_valence_edge_in_hse06_ev": {"mean": 5.22, "standard_deviation": 0.3, "sites": 6}}, "run_times": ["a batch of r²SCAN relaxations in our DFT code, 70 runs (112 atoms): 14 to 653 s each on 16 vCPUs (AMD EPYC).", "a batch of r²SCAN single points in our DFT code, 6 runs (112 atoms): 10 to 14 s each on 16 vCPUs (AMD EPYC).", "a batch of HSE06 relaxations in our DFT code, 30 runs (112 atoms): 75 to 654 s each on 16 vCPUs (AMD EPYC, Intel Xeon).", "a batch of HSE06 single points in our DFT code, 12 runs (112 atoms): 27 to 716 s each on 16 vCPUs (AMD EPYC)."]}